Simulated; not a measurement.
{"formula": "In3Ga2F9", "space_group": "R-3c", "property": "electric field gradients and quadrupole couplings", "method": {"name": "r²SCAN", "program": "dft", "known_error": "In our tests on 74 crystals, 83 quadrupole couplings of various elements lay typically 10% from the measured ones, and within 25% four times in five, though small ones can be far off."}, "notes": ["The gradients are for atoms at rest. Vzz is the tensor's principal value of largest size. A coupling is the size of eQVzz/h, for the isotope's tabulated quadrupole moment Q (Stone, IAEA, INDC(NDS)-0833, 2021). A site's number counts its element's sites in the structure's order.", "Spin–orbit coupling is left out, which can move the gradients at and beside In. In our tests it moved some heavy elements' by next to nothing, and Bi's in Bi₂Se₃ by over half.", "The remaining notes are on the crystal's structure and ground state.", "The gap of a halide in r²SCAN is typically 25 to 35% too narrow, by our tests."], "caution": "Some of these results are doubtful; see the notes after them.", "structure": {"cell": {"a": 10.556, "c": 14.336}, "sites": [["In", "18e", 0.3772, 0, 0.25], ["Ga", "12c", 0, 0, 0.1531], ["F", "18e", 0.8652, 0, 0.25], ["F", "36f", 0.0165, 0.1603, 0.0912]], "relaxed_in": "r²SCAN", "starting_structure": "a calculated one from the Alexandria database"}, "values": {"sites": {"In": {"Vzz_1e21_V_per_m2": -4.9, "asymmetry": 0.99, "isotope": "115In", "quadrupole_coupling_size_MHz": 91.5, "highest_NQR_line_MHz": 14.0}, "Ga": {"Vzz_1e21_V_per_m2": 1.47, "asymmetry": 0.0, "Vzz_axis": "along c", "isotope": "69Ga", "quadrupole_coupling_size_MHz": 6.08, "highest_NQR_line_MHz": 3.04}, "F1": {"Vzz_1e21_V_per_m2": -8.61, "asymmetry": 0.28}, "F2": {"Vzz_1e21_V_per_m2": 9.59, "asymmetry": 0.46}}}, "ground_state": {"method": "r²SCAN", "program": "dft", "energy_above_hull_meV_per_atom": 67, "magnetic_order": "none"}, "notes_on_the_results": {"notes": ["By Löwdin's projections, Ga's p orbital along the axis of Vzz holds 0.37 electrons, and the two across it 0.39 each on average. These counts move charge from anions to cations, so they compare only between sites with like neighbours, and to about 0.03 electron. In our tests an imbalance of under 0.2 electron followed the gradient poorly.", "Where the asymmetry is near 1, Vzz's sign and axis say little."]}, "run_times": {"this_property": ["r²SCAN single point with electric field gradients (28 atoms, 108 k-points): 10 s on 16 vCPUs (AMD EPYC).", "r²SCAN single point (28 atoms, 108 k-points): 15 s on 16 vCPUs (AMD EPYC).", "Together these used 6.7 vCPU-minutes."]}}